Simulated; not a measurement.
{"material": "amorphous Al₆₁Li₂₀Sr₁₉ oxide", "nominal_atomic_percent": {"Al": 27.66, "Li": 9.07, "O": 54.65, "Sr": 8.62}, "how_its_cells_were_made": "The learned potential PET-MAD-S 1.6 cooled 6 melts of about 99 atoms (starting temperature 3300 to 4100 K) at 92 to 110 K/ps, with its pressure corrected to DFT's, to 45% of their starting temperature, and then to 300 K in a few ps. VASP, in r²SCAN+rVV10 without spin, then relaxed each glass's atoms and volume at 0 K. Springs kept the hot anions from pairing. So fast a quench leaves more disorder than a real glass has, and the composition may really crystallise or unmix.", "cells": 6, "density": {"method": "The volume that VASP's r²SCAN+rVV10 gave after the learned potential's quench.", "known_error": "It was 4% from the measured density (root mean square) in 45 oxide glasses and dense films.", "g_per_cm3": 3.24}, "thermal_conductivity": {"method": "Calculated by the harmonic theory of Allen and Feldman, in r²SCAN+rVV10 without spin, by our plane-wave PAW DFT code. That relaxed each cell's atoms again at its volume, to 0.003 eV/Å, and found its force constants by perturbation theory, at 500 eV and Γ. They were interpolated to 4×4×4 wavevectors, with the long-ranged forces of the Born charges. A mode's diffusivity sums its couplings to the others by the heat flux, and we gave that sum's delta function a Gaussian's standard deviation of 1.3 to 1.4 meV, which is four spacings of the lower half of the modes. The modes have Bose–Einstein statistics, and the structure is frozen at every temperature. Anharmonicity, the long free paths of sound waves, any electrons' heat and a film's interfaces are left out.", "known_error": "It usually reads low, and it failed its check on films. For about 55 bulk oxide glasses at room temperature, it gave a median 0.8 of the measured value, and 0.65 to 1.1 for eight in ten. About a quarter of those were measured as diffusivities, which we multiplied by our own heat capacities. For 19 oxide and nitride films the median was 0.8 too, but that range was 0.5 to 1.6, and it predicted the changes between one laboratory's films no better than assuming none. In–Zn and In–Ga–Zn oxides read 0.45 to 0.75, and no oxide of Hf or Zr could be checked. Other temperatures are nearly unchecked, and the cold values can be much lower still, as Si₃N₄'s was at 100 K.", "numerical_tests": "In tests on three to fourteen oxide cells each, other k-points, a higher cutoff or HSE06 moved the value at 300 K by under 2%. Twice the atoms moved Al₂O₃'s by 2%, and SiO₂'s by −1 ± 8%. VASP's force constants, with our own sum, agreed within 3% in two cells.", "at_300_k_w_per_m_k": 0.991, "its_standard_error_over_the_cells": 0.01, "by_cell_at_300_k_w_per_m_k": {"1": 0.955, "2": 1.02, "3": 1.01, "4": 0.964, "5": 1.01, "6": 0.984}, "thermal_diffusivity_at_300_k_mm2_per_s": 0.433, "by_temperature_w_per_m_k": {"100 K": 0.439, "150 K": 0.649, "200 K": 0.801, "250 K": 0.911, "300 K": 0.991, "400 K": 1.09, "500 K": 1.15, "600 K": 1.19}}, "minimum_thermal_conductivity": {"method": "Cahill and Pohl's formula, for comparison, with the speeds of sound from Voigt's averages of VASP's r²SCAN+rVV10 elastic constants. For those a learned potential proposed how the ions follow a strain.", "known_error": "For about 75 oxides and nitrides, the value at 300 K was a median 1.0 times the measured one, and 0.7 to 1.6 for eight in ten. Such cells' Young's moduli average about a fifth under the measured ones, so the speeds are probably a tenth low.", "longitudinal_and_transverse_speeds_km_per_s": [6.19, 3.46], "at_300_k_w_per_m_k": 1.1, "at_high_temperature_w_per_m_k": 1.4}, "thermodynamics": {"method": "Our harmonic sums over the same r²SCAN+rVV10 modes of our DFT code, at constant volume.", "known_error": "They weren't checked against measurements. They leave out anharmonicity, expansion, the glass transition and the configurational entropy.", "heat_capacity_j_per_g_k": {"100 K": 0.255, "150 K": 0.404, "200 K": 0.528, "250 K": 0.628, "300 K": 0.706, "400 K": 0.812, "500 K": 0.875, "600 K": 0.915}, "vibrational_entropy_at_300_k_j_per_k_and_mole_of_atoms": 16.5, "zero_point_energy_mev_per_atom": 81.4}, "vibrations": {"method": "Our sums over the same harmonic r²SCAN+rVV10 modes and Allen–Feldman diffusivities of our DFT code, with the cells pooled. A participation ratio is 1 where all atoms share a mode's energy equally.", "known_error": "They weren't checked against measurements. In four cells of various glasses, VASP's wavenumbers agreed within about 5 cm⁻¹ (root mean square). So small a cell describes the lowest band poorly, and overstates a localised mode's participation ratio.", "columns": ["per cent of the modes", "their mean diffusivity in mm²/s", "per cent of the conductivity at 300 K", "their mean participation ratio at Γ", "per cent of the infrared intensity at Γ, by the Born charges of every cell"], "by_wavenumber_per_cm": {"0 to 100": [6.2, 0.656, 13.5, 0.15, 1.1], "100 to 200": [14.4, 0.518, 23.8, 0.36, 3.9], "200 to 300": [15.0, 0.491, 22.0, 0.47, 5.9], "300 to 400": [14.7, 0.461, 18.1, 0.45, 10.3], "400 to 500": [11.5, 0.367, 9.9, 0.4, 10.1], "500 to 600": [9.4, 0.266, 4.9, 0.31, 9.8], "600 to 700": [9.5, 0.25, 3.8, 0.31, 17.6], "700 to 800": [8.3, 0.19, 2.0, 0.22, 21.5], "800 to 900": [8.1, 0.221, 1.8, 0.19, 15.4], "900 to 1000": [2.6, 0.181, 0.4, 0.08, 4.1], "1000 to 1100": [0.2, 0.029, 0.0, 0.02, 0.3]}}, "dielectric_response": {"method": "Perturbation theory in r²SCAN+rVV10 by our DFT code, on a shifted 2×2×2 mesh, with the ions' part from the harmonic modes at Γ. One soft mode can dominate that part in a cell, so these are medians over every cell.", "known_error": "These weren't themselves checked against measurements. In 356 oxide cells both constants were a median 2% above those of a method in VASP, whose static constant erred by about 25% against measured oxides. That one was 1.6 to 1.8 times too high for five of nine films with much La or Zr, and only 0.4 to 0.6 of the four highest measured constants, those of Nb₂O₅, SrTa₂O₆, LaLuO₃ and a bismuth borate.", "electronic_dielectric_constant": 2.76, "static_dielectric_constant": 9.17, "mean_born_charges_e": {"Al": 2.54, "Li": 1.02, "O": -1.83, "Sr": 2.41}}, "run_times": ["r²SCAN+rVV10 relaxation, perturbation theory with a field and Allen–Feldman sums in our DFT code, 6 runs (97 to 104 atoms): 351 to 589 s each on 16 vCPUs (AMD EPYC, Intel Xeon)."]}